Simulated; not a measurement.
{"formula": "Cs6RuF12", "space_group": "R-3", "property": "band gap", "method": {"name": "HSE06, without phonons or spin–orbit coupling", "program": "dft", "known_error": "In our tests HSE06 and r²SCAN disagreed on which magnets are half-metals, as on Co₂MnSi and Co₂FeSi, and we have no test of one spin's gap against measurement."}, "notes": ["HSE06 exaggerates a metal's splitting of the spins, and can make a half-metal of one that really has no such gap, or no moments.", "The calculation keeps the crystal's symmetry, so it could miss a gap that needs orbitals or charges to order, or atoms to pair.", "Spin–orbit coupling, which is left out, can open a gap in a partly filled 4d or 5d shell.", "The remaining notes are on the crystal's structure and ground state.", "Without a U, r²SCAN can turn an insulating oxide or halide with moments into a metal.", "r²SCAN can give a metal moments that are too large, or that the real one lacks, and can choose the wrong order."], "caution": "The crystal's structure or ground state is in some doubt; see the notes after the results.", "structure": {"cell": {"a": 12.709, "c": 11.61}, "sites": [["Cs", "18f", 0.026, 0.233, 0.648], ["Ru", "3a", 0, 0, 0], ["F", "18f", 0.0209, 0.1296, 0.9075], ["F", "18f", 0.0191, 0.2257, 0.3977]], "relaxed_in": "r²SCAN", "starting_structure": "a calculated one from the Alexandria database"}, "values": {"band_gap_eV": 0.0, "gap_of_one_spin_eV": 4.91}, "ground_state": {"method": "r²SCAN", "program": "dft", "energy_above_hull_meV_per_atom": 54, "band_gap_eV": 0.0, "magnetic_order": "ferromagnetic", "kind_of_order_is_decided_in_this_method": false}, "notes_on_the_results": {"notes": ["The bands touch, cross or nearly do, so any gap is under 0.05 eV.", "The band edges aren't followed once the gap has closed, so how far the bands overlap or have crossed is unknown.", "It is a half-metal in HSE06: the majority spin has a gap of 4.91 eV, with the Fermi level about 0.9 eV above the gap's lower edge.", "In r²SCAN it is a half-metal too.", "The remaining notes are on the crystal's structure and ground state.", "The magnetic order is undecided, since the lowest states are too close to rank with confidence.", "The Ru ions lie on a symmetry axis and, by a rough count from the net moment, may have their d level partly filled. Uniform strains that split it led to no clearly lower state, but no run started from a Jahn–Teller distortion that alternates from ion to ion. So r²SCAN could have missed a gap that needs such a distortion, or an order of the orbitals or charges.", "The ground state's Fermi level lies about 0.1 eV below a gap of about 0.9 eV, with 1 hole between them for every 19 atoms.", "The ground state leaves out spin–orbit coupling, which is strong on Ru, and can change or remove the moments, and with them the order and any gap."]}, "run_times": {"this_property": ["HSE06 single point with band energies, 2 runs (19 atoms, 54 k-points, bands at 8 k-points, spin-polarised): 2.0 to 2.1 min each on 32 vCPUs (Intel Xeon).", "PBEsol+U single point, 6 runs (19 atoms, 2×2×2 k-mesh, spin-polarised): 14 to 31 s each on 4 vCPUs (Intel Xeon), summing to 2.3 min.", "PBEsol+U search for the lowest filling of the orbitals (19 atoms, 2×2×2 k-mesh, spin-polarised, light settings): 71 s on 4 vCPUs (Intel Xeon).", "Together these used 2.5 vCPU-hours."]}}